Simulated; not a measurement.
{"material": "amorphous C₆₁H₂₆Si₁₃ at 2.072 g/cm³", "nominal_atomic_percent": {"C": 61.0, "H": 26.0, "Si": 13.0}, "how_its_cells_were_made": "Learned potentials (NEPs) cooled 6 melts of about 123 atoms (starting temperature 3600 to 4000 K) at 8.6 to 140 K/ps, at the stated density. Of several coolings of each, the amorphous one of lowest energy was annealed by the learned potential PET-MAD. The amorphous ones were 6 from NEP89. VASP, in r²SCAN+rVV10 without spin, then relaxed each glass's atoms at 0 K. Springs hindered gas molecules from forming while it was hot. The density is an input. So fast a quench leaves far more dangling bonds than a real film has, and the composition may really crystallise or unmix.", "cell": "Number 5 of 6. One cell's values scatter about the glass's.", "atoms_in_the_cell": {"C": 75, "H": 32, "Si": 16}, "structure": {"method": "A learned potential's quench, last relaxed in r²SCAN+rVV10 by our DFT code.", "cubic_cell_side_angstrom": 10.347, "positions_angstrom": {"C": [[4.86, 7.1, 2.24], [2.05, 6.96, 5.54], [7.91, 7.22, 1.48], [3.33, 2.71, 6.07], [7.41, 2.1, 0.0], [5.58, 0.53, 8.28], [8.45, 3.04, 0.56], [2.53, 0.25, 2.63], [4.95, 8.54, 4.67], [4.76, 10.07, 9.05], [8.66, 0.66, 8.66], [2.96, 3.72, 8.21], [2.02, 3.66, 1.5], [0.98, 3.35, 6.77], [6.92, 2.31, 5.57], [4.33, 3.99, 8.33], [6.5, 9.95, 2.52], [0.67, 3.66, 9.23], [0.62, 4.08, 1.39], [8.0, 0.62, 7.41], [8.11, 6.43, 4.9], [2.23, 8.78, 7.17], [2.44, 3.3, 6.97], [4.73, 4.03, 1.65], [0.37, 0.14, 7.51], [4.03, 3.54, 2.74], [6.94, 7.25, 5.28], [6.16, 4.46, 1.8], [1.46, 7.75, 6.48], [1.74, 9.96, 7.62], [3.94, 8.86, 3.76], [4.97, 0.62, 5.3], [8.06, 1.51, 4.97], [6.38, 9.41, 6.46], [3.77, 0.84, 4.62], [7.88, 0.71, 9.95], [8.75, 0.77, 6.17], [5.64, 6.48, 3.3], [5.62, 1.88, 5.71], [2.16, 3.74, 9.35], [6.72, 5.18, 0.53], [5.31, 7.14, 0.95], [6.3, 5.26, 3.11], [3.01, 2.02, 4.84], [10.11, 0.38, 6.24], [7.03, 8.07, 6.52], [8.42, 5.04, 8.62], [2.76, 3.82, 0.29], [5.14, 8.75, 9.47], [5.41, 9.63, 5.5], [5.79, 7.35, 4.51], [3.73, 8.02, 2.56], [7.04, 4.81, 8.39], [4.71, 2.81, 6.3], [6.2, 4.77, 9.59], [0.21, 4.11, 7.84], [6.51, 4.17, 7.22], [6.71, 6.69, 0.65], [5.19, 3.76, 7.23], [7.29, 3.64, 6.11], [0.64, 0.03, 5.08], [9.09, 6.17, 1.44], [3.42, 10.16, 3.7], [9.47, 4.93, 7.59], [10.34, 7.68, 6.79], [3.78, 0.45, 9.94], [4.9, 4.28, 9.55], [2.65, 3.3, 2.7], [2.99, 7.55, 10.29], [6.64, 0.12, 7.41], [4.49, 7.84, 10.3], [1.99, 2.62, 3.93], [0.23, 4.59, 10.33], [10.03, 0.46, 8.68], [4.14, 4.06, 0.39]], "H": [[3.12, 7.05, 5.37], [4.27, 0.65, 0.54], [2.93, 1.13, 2.12], [6.91, 7.03, 9.98], [2.46, 8.24, 9.62], [7.04, 0.03, 9.89], [3.31, 8.63, 7.26], [6.75, 9.84, 1.46], [5.49, 1.59, 8.49], [9.83, 8.54, 6.34], [8.04, 8.14, 6.93], [6.58, 8.96, 2.96], [6.21, 8.57, 9.34], [0.71, 5.56, 10.12], [0.6, 2.32, 6.9], [10.17, 7.79, 7.87], [3.83, 8.79, 1.78], [4.56, 3.4, 3.68], [0.29, 2.64, 9.42], [0.19, 0.36, 9.64], [2.88, 10.22, 10.16], [2.27, 9.87, 1.89], [3.47, 1.4, 9.52], [6.82, 2.57, 9.57], [2.88, 6.56, 9.82], [6.46, 7.52, 7.29], [0.2, 9.5, 4.59], [2.45, 0.29, 8.08], [8.35, 3.63, 6.38], [1.59, 10.05, 5.47], [5.47, 10.31, 2.59], [8.54, 0.31, 0.37]], "Si": [[0.77, 3.66, 4.92], [9.08, 3.01, 4.03], [9.75, 0.49, 2.19], [9.21, 7.8, 0.22], [0.08, 8.66, 1.98], [8.74, 7.26, 3.13], [7.53, 4.72, 4.39], [0.92, 5.85, 4.57], [9.72, 2.71, 1.76], [2.11, 7.45, 1.68], [8.73, 4.81, 0.11], [0.46, 5.79, 2.25], [1.07, 1.02, 3.57], [7.04, 2.71, 1.76], [9.56, 6.14, 6.08], [7.68, 0.86, 3.19]]}}, "density": {"method": "It's an input.", "g_per_cm3": 2.07}, "pressure": {"method": "The static pressure at that density, in r²SCAN+rVV10 by our DFT code.", "known_error": "It was within 1.5 GPa of VASP's in 19 films. It depends on the quench, and isn't a prediction of a deposited film's stress.", "gpa": 3.0}, "thermal_conductivity": {"method": "Calculated by the harmonic theory of Allen and Feldman, in r²SCAN+rVV10 without spin, by our plane-wave PAW DFT code. That relaxed the cell's atoms again at its volume, to 0.003 eV/Å, and found its force constants by perturbation theory, at 500 eV and the k-point (¼, ¼, ¼). They were interpolated to 4×4×4 wavevectors. The long-ranged forces of the Born charges are left out in this cell, where the filled and empty levels at that k-point, which may be a defect's, lie within 0.5 eV, and the levels there are smeared by 0.05 eV. A mode's diffusivity sums its couplings to the others by the heat flux, and we gave that sum's delta function a Gaussian's standard deviation of 2.2 meV, which is four spacings of the lower half of the modes. The modes have Bose–Einstein statistics, and the structure is frozen at every temperature. Anharmonicity, the long free paths of sound waves, any electrons' heat and a film's interfaces are left out.", "known_error": "It failed its check, and can read far too low. For 17 films of silicon nitride, silicon and carbon at room temperature, it gave a median 0.7 of the measured value, and 0.4 to 1.0 for eight in ten. It told them apart no better than one constant does. Hydrogenated silicon came out at a third of the measured value, and a bulk diamond-like carbon at under a tenth. Three carbon films read 0.8 to 1.5 at room temperature, and 0.4 to 0.9 at 100 K.", "cautions": ["Some of these results are doubtful; see the notes after them."], "at_300_k_w_per_m_k": 0.957, "along_x_y_and_z_at_300_k_w_per_m_k": [1.03, 0.794, 1.04], "by_temperature_w_per_m_k": {"100 K": 0.357, "150 K": 0.559, "200 K": 0.724, "250 K": 0.854, "300 K": 0.957, "400 K": 1.1, "500 K": 1.19, "600 K": 1.25}, "notes_on_the_results": {"cautions": ["In this cell, halving or doubling the Gaussian changes the value at 100 K by 12%."]}}, "run_times": ["r²SCAN+rVV10 relaxation, perturbation theory and Allen–Feldman sums in our DFT code (123 atoms): 539 s on 16 vCPUs (AMD EPYC)."]}